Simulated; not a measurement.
{"series": "Ions by the loss of I from SiFIₙ, in the gas", "what_changes": "the number of I ligands, n", "about": "These values are gathered from the members' own records, and the series may have further members that aren't given here. A pair of members is compared in the methods that have both. The methods disagree on it if two put it in opposite orders, each by more than any stated margin, and it's otherwise too close to tell if one is within that margin. Signs are counted likewise. A percentage is null where the mean size is within the margin. Agreement between methods doesn't show that they're right.", "quantities": [{"quantity": "the threshold at 0 K of dissociative attachment, with the electron on what is lost, in eV", "methods_and_checks": ["A threshold is the least energy that an electron has to bring for the parts at rest, with no barrier or resonance calculated, and a negative one means that the step gives out energy. Single points in PySCF, in a triple-zeta basis with diffuse functions (quadruple zeta for CCSD(T)), on ωB97X-D3(BJ) structures, with a shared spin–orbit shift and, unless the value is vertical, zero-point energy. A member may never have been made. Each ion has the lowest form that any start reached. Other isomers weren't searched for, and may lie lower. Thresholds of attachment aren't checked against measurements."], "members": [{"member": "e⁻ + SiFI → SiF + I⁻", "ωB97M-V": 0.15, "PBE0-D3(BJ)": 0.15, "r²SCAN-D4": 0.13, "B2GP-PLYP-D3(BJ)": 0.15, "CCSD(T)": 0.08}, {"member": "e⁻ + SiFI2 → SiFI + I⁻", "ωB97M-V": -1.73, "PBE0-D3(BJ)": -1.34, "r²SCAN-D4": -1.3, "B2GP-PLYP-D3(BJ)": -1.45, "CCSD(T)": -1.63}, {"member": "e⁻ + SiFI3 → SiFI2 + I⁻", "ωB97M-V": 0.04, "PBE0-D3(BJ)": -0.01, "r²SCAN-D4": -0.13, "B2GP-PLYP-D3(BJ)": 0.06, "CCSD(T)": 0.0}], "agreement": {"margin": 0.05, "all methods": {"on_each_member's_sign": {"agree": 2, "disagree": 1}, "on_each_pair's_order": {"agree": 3, "disagree": 0}}, "PBE0-D3(BJ) against ωB97M-V": {"on_each_member's_sign": {"agree": 2, "disagree": 0, "too_close_to_tell": 1}, "on_each_pair's_order": {"agree": 3, "disagree": 0}, "mean_difference": 0.113, "mean_absolute_difference_as_percent_of_the_mean_size": 22.9, "mean_absolute_difference_in_changes_between_members_as_percent_of_their_mean_size": 23.4}, "r²SCAN-D4 against ωB97M-V": {"on_each_member's_sign": {"agree": 2, "disagree": 0, "too_close_to_tell": 1}, "on_each_pair's_order": {"agree": 3, "disagree": 0}, "mean_difference": 0.08, "mean_absolute_difference_as_percent_of_the_mean_size": 32.3, "mean_absolute_difference_in_changes_between_members_as_percent_of_their_mean_size": 31.9}, "B2GP-PLYP-D3(BJ) against ωB97M-V": {"on_each_member's_sign": {"agree": 2, "disagree": 0, "too_close_to_tell": 1}, "on_each_pair's_order": {"agree": 3, "disagree": 0}, "mean_difference": 0.1, "mean_absolute_difference_as_percent_of_the_mean_size": 15.6, "mean_absolute_difference_in_changes_between_members_as_percent_of_their_mean_size": 14.9}, "CCSD(T) against ωB97M-V": {"on_each_member's_sign": {"agree": 2, "disagree": 0, "too_close_to_tell": 1}, "on_each_pair's_order": {"agree": 3, "disagree": 0}, "mean_difference": -0.00333, "mean_absolute_difference_as_percent_of_the_mean_size": 10.9, "mean_absolute_difference_in_changes_between_members_as_percent_of_their_mean_size": 9.0}}}, {"quantity": "the threshold at 0 K of dissociative ionisation, in eV", "methods_and_checks": ["A threshold is the least energy that an electron has to bring for the parts at rest, with no barrier or resonance calculated, and a negative one means that the step gives out energy. Single points in PySCF, in a triple-zeta basis with diffuse functions (quadruple zeta for CCSD(T)), on ωB97X-D3(BJ) structures, with a shared spin–orbit shift and, unless the value is vertical, zero-point energy. A member may never have been made. Each ion has the lowest form that any start reached. Other isomers weren't searched for, and may lie lower. The check that follows covers only the members that are marked as within it. On 16 measured thresholds of dissociative ionisation (of halomethanes, three hydrides and three carbonyls), ωB97M-V is off by a mean of 0.25 eV (2.1%), which passes the limit of 3% that was set beforehand, as do its trends."], "members": [{"member": "e⁻ + SiFI → SiF⁺ + I + 2 e⁻", "ωB97M-V": 10.24, "PBE0-D3(BJ)": 10.65, "r²SCAN-D4": 10.7, "B2GP-PLYP-D3(BJ)": 10.4, "CCSD(T)": 10.38}, {"member": "e⁻ + SiFI2 → SiFI⁺ + I + 2 e⁻", "ωB97M-V": 10.67, "PBE0-D3(BJ)": 10.94, "r²SCAN-D4": 10.92, "B2GP-PLYP-D3(BJ)": 10.79, "CCSD(T)": 10.74}, {"member": "e⁻ + SiFI3 → SiFI2⁺ + I + 2 e⁻", "ωB97M-V": 10.49, "PBE0-D3(BJ)": 10.6, "r²SCAN-D4": 10.54, "B2GP-PLYP-D3(BJ)": 10.48, "CCSD(T)": 10.45}], "agreement": {"margin": 0.05, "all methods": {"on_each_member's_sign": {"agree": 3, "disagree": 0}, "on_each_pair's_order": {"agree": 2, "disagree": 1}}, "PBE0-D3(BJ) against ωB97M-V": {"on_each_member's_sign": {"agree": 3, "disagree": 0}, "on_each_pair's_order": {"agree": 2, "disagree": 0, "too_close_to_tell": 1}, "mean_difference": 0.263, "mean_absolute_difference_as_percent_of_the_mean_size": 2.5, "mean_absolute_difference_in_changes_between_members_as_percent_of_their_mean_size": 69.8}, "r²SCAN-D4 against ωB97M-V": {"on_each_member's_sign": {"agree": 3, "disagree": 0}, "on_each_pair's_order": {"agree": 2, "disagree": 1}, "mean_difference": 0.253, "mean_absolute_difference_as_percent_of_the_mean_size": 2.4, "mean_absolute_difference_in_changes_between_members_as_percent_of_their_mean_size": 95.3}, "B2GP-PLYP-D3(BJ) against ωB97M-V": {"on_each_member's_sign": {"agree": 3, "disagree": 0}, "on_each_pair's_order": {"agree": 3, "disagree": 0}, "mean_difference": 0.09, "mean_absolute_difference_as_percent_of_the_mean_size": 0.9, "mean_absolute_difference_in_changes_between_members_as_percent_of_their_mean_size": 39.5}, "CCSD(T) against ωB97M-V": {"on_each_member's_sign": {"agree": 3, "disagree": 0}, "on_each_pair's_order": {"agree": 3, "disagree": 0}, "mean_difference": 0.0567, "mean_absolute_difference_as_percent_of_the_mean_size": 0.8, "mean_absolute_difference_in_changes_between_members_as_percent_of_their_mean_size": 41.9}}}, {"quantity": "the threshold at 0 K of dissociative attachment, with the electron on what remains, in eV", "methods_and_checks": ["A threshold is the least energy that an electron has to bring for the parts at rest, with no barrier or resonance calculated, and a negative one means that the step gives out energy. Single points in PySCF, in a triple-zeta basis with diffuse functions (quadruple zeta for CCSD(T)), on ωB97X-D3(BJ) structures, with a shared spin–orbit shift and, unless the value is vertical, zero-point energy. A member may never have been made. Each ion has the lowest form that any start reached. Other isomers weren't searched for, and may lie lower. Thresholds of attachment aren't checked against measurements."], "members": [{"member": "e⁻ + SiFI → SiF⁻ + I", "ωB97M-V": 2.33, "PBE0-D3(BJ)": 2.17, "r²SCAN-D4": 2.11, "B2GP-PLYP-D3(BJ)": 2.29, "CCSD(T)": 2.19}, {"member": "e⁻ + SiFI2 → SiFI⁻ + I", "ωB97M-V": 0.12, "PBE0-D3(BJ)": 0.35, "r²SCAN-D4": 0.39, "B2GP-PLYP-D3(BJ)": 0.32, "CCSD(T)": 0.16}, {"member": "e⁻ + SiFI3 → SiFI2⁻ + I", "ωB97M-V": -0.26, "PBE0-D3(BJ)": -0.03, "r²SCAN-D4": -0.04, "B2GP-PLYP-D3(BJ)": -0.05, "CCSD(T)": -0.17}], "agreement": {"margin": 0.05, "all methods": {"on_each_member's_sign": {"agree": 2, "disagree": 0, "too_close_to_tell": 1}, "on_each_pair's_order": {"agree": 3, "disagree": 0}}, "PBE0-D3(BJ) against ωB97M-V": {"on_each_member's_sign": {"agree": 2, "disagree": 0, "too_close_to_tell": 1}, "on_each_pair's_order": {"agree": 3, "disagree": 0}, "mean_difference": 0.1, "mean_absolute_difference_as_percent_of_the_mean_size": 22.9, "mean_absolute_difference_in_changes_between_members_as_percent_of_their_mean_size": 15.1}, "r²SCAN-D4 against ωB97M-V": {"on_each_member's_sign": {"agree": 2, "disagree": 0, "too_close_to_tell": 1}, "on_each_pair's_order": {"agree": 3, "disagree": 0}, "mean_difference": 0.09, "mean_absolute_difference_as_percent_of_the_mean_size": 26.2, "mean_absolute_difference_in_changes_between_members_as_percent_of_their_mean_size": 18.9}, "B2GP-PLYP-D3(BJ) against ωB97M-V": {"on_each_member's_sign": {"agree": 2, "disagree": 0, "too_close_to_tell": 1}, "on_each_pair's_order": {"agree": 3, "disagree": 0}, "mean_difference": 0.123, "mean_absolute_difference_as_percent_of_the_mean_size": 16.6, "mean_absolute_difference_in_changes_between_members_as_percent_of_their_mean_size": 9.7}, "CCSD(T) against ωB97M-V": {"on_each_member's_sign": {"agree": 3, "disagree": 0}, "on_each_pair's_order": {"agree": 3, "disagree": 0}, "mean_difference": -0.00333, "mean_absolute_difference_as_percent_of_the_mean_size": 10.0, "mean_absolute_difference_in_changes_between_members_as_percent_of_their_mean_size": 8.9}}}]}